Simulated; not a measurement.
{"material": "amorphous SiO₂/largely crystalline HfO₂ with an oxide layer of 50% B and 50% Pa, at 3.6×10¹⁴ cations/cm²", "family": "thinner and thicker dipole layers between amorphous silica and largely crystalline hafnia", "design": {"dopant": "Pa", "codopant": "B", "share": 50, "cations": 4}, "added_cations_1e14_per_cm2": {"B": 1.81, "Pa": 1.81}, "method": "Learned potentials made this structure. NEP89 quenched the two films, and PET-MAD relaxed them, and then, with every mass set to 25 u, melted the middle of the stack at 5000 K, held it at 3200 K for 4.5 ps, cooled it to 1400 K in 9 ps and then to 100 K, and relaxed it. r²SCAN at 500 eV (PAW, Γ point, dipole correction) then relaxed it for up to 12 steps, towards 0.12 eV/Å. Atoms tagged 0 stayed where the potentials put them, and those tagged 2 moved as one body. The undoped stacks' and crystalline oxides' values were calculated beforehand in the DFT code, with the same PAW files. A threshold shift is the vacuum step of a blank, which is the same stack with a layer of HfO₂, less this stack's. The blank's layer has as many cations as this one. What HSE06 adds to the blank is taken from a blank with eight. No cell was tested for whether bonds still join the silica to the hafnia.", "check_against_measurements": "At this dose the method failed its check. With La, Al and Y, mean shifts from the blank were 0.165 V off, where predicting no shift gives 0.166, though the three came out in the measured order. From the stack with no layer, which wasn't the check's zero, they were 0.05 V off. The measured values were interpolated or scaled from other doses, and the other elements and quantities are unchecked at this one. No measured shift was compared for B. No measured shift was compared for Pa.", "limits": "There is no silicon channel, gate metal or fixed charge, and the layer was put at the interface by hand. The potentials have no explicit long-range electrostatics. PET-MAD's energies favour large dipoles more than r²SCAN's do, so it probably exaggerates differences between layers. The slab's free faces can set its gap. The melt's height is fixed by an assumed volume for each oxide, which the added thickness mostly repeats.", "note": "This is one small glass. Its step scatters from glass to glass by 0.6 to 1.2 V, depending on the layer, so only the mean of many is a prediction. A state's shares are as the DFT code divides it among the atoms, and another division would give other shares.", "zero_of_the_shifts": "The blank only adds HfO₂ to HfO₂, which should shift nothing, yet its vacuum step lies 0.21 ± 0.05 V from that of the stack with no layer, for an unknown cause. So the zero of these shifts is unsure by about that much, and those from the blank were mostly more negative than the measured ones.", "threshold_shift_of_all_cells_V": {"mean": -0.231, "standard_error": 0.065, "cells": 126, "mean_from_the_stack_with_no_layer": -0.014}, "r2SCAN": {"vacuum_step_hafnia_less_silica_eV": -1.708, "slab_gap_eV": 3.137, "highest_filled_state_shares": {"Si": 0.03, "O": 0.94, "Hf": 0.01, "Pa": 0.01, "B": 0.01}, "lowest_empty_state_shares": {"Si": 0.0, "O": 0.13, "Hf": 0.01, "Pa": 0.86, "B": 0.0}, "threshold_shift_V": -0.231, "largest_force_left_eV_per_angstrom": 0.233, "dopants": {"B": {"effective_coordination_number": 2.97, "oxygen_bond_angstrom": 1.363, "share_of_its_oxygens_on_Si": 0.5, "share_of_its_oxygens_on_Hf": 0.5}, "Pa": {"effective_coordination_number": 5.17, "oxygen_bond_angstrom": 2.155, "share_of_its_oxygens_on_Si": 0.0, "share_of_its_oxygens_on_Hf": 0.9}}, "Si_O_Si_bridges": 43, "oxygens_on_one_Si": 10, "O_O_bonds": 0}, "structure_from_the_learned_potentials": {"cell_angstrom": [10.5, 10.5, 28.0], "elements": "Si O O Si O O O O O O O O O O Si O O O O Si O Si O Si O O O Si O O Si O Si Si O O O O O Si O O Si Si Si Si Si O O O O O O Si Si O O O Si Si Si Si O O O O O O Si Si O O O O O Hf O O Hf Hf O O O Hf Hf O Hf O Hf O O Hf O O O O O O O O O O Hf Hf O Hf O Hf Hf Hf O O Hf O O O O O O O O Hf O O O O O O Hf O O Hf O Hf Hf O Hf O Hf Hf Hf O O O O Pa O B Pa O O O O O O B", "tags": "011000001100101101111111010100100110011011101011111001101100001100000110122221121212221222111222221221211121111121112211121121211222111122212122111111111111", "positions_angstrom": [[5.218, 5.362, 8.062], [0.147, 6.823, 12.046], [7.826, 3.882, 9.412], [4.324, 3.213, 6.173], [1.137, 1.319, 5.988], [6.629, 0.207, 6.191], [0.399, 10.289, 8.143], [4.559, 6.758, 7.502], [1.515, 2.8, 10.478], [6.059, 1.246, 15.124], [2.836, 3.386, 5.531], [2.194, 7.564, 6.718], [0.692, 8.69, 10.29], [7.838, 1.337, 8.308], [0.796, 2.793, 9.097], [8.553, 5.239, 12.477], [4.456, 1.588, 6.301], [8.793, 9.072, 9.446], [5.694, 5.037, 12.341], [6.733, 0.932, 13.697], [5.242, 5.421, 9.673], [4.836, 9.439, 9.329], [1.836, 8.811, 12.519], [5.26, 1.19, 11.092], [0.028, 6.51, 5.57], [5.479, 1.126, 12.702], [10.154, 7.907, 7.724], [0.446, 8.392, 11.883], [5.563, 3.87, 5.296], [4.366, 4.037, 7.595], [0.795, 3.002, 13.465], [4.326, 9.26, 6.35], [7.028, 4.199, 5.998], [8.798, 5.153, 9.104], [2.926, 6.421, 14.42], [3.38, 8.829, 8.714], [7.637, 2.713, 6.207], [8.0, 6.546, 9.434], [3.938, 2.072, 10.862], [1.472, 2.885, 6.267], [4.17, 7.004, 11.549], [7.406, 8.2, 11.487], [8.107, 8.648, 12.869], [0.607, 7.782, 6.4], [10.018, 5.351, 11.844], [0.201, 0.11, 6.521], [7.591, 8.057, 9.861], [3.309, 4.563, 11.279], [7.988, 1.776, 13.198], [0.652, 3.168, 15.048], [7.784, 7.489, 13.983], [1.792, 2.91, 7.859], [9.182, 0.542, 6.21], [4.646, 5.499, 11.195], [8.007, 2.251, 9.65], [9.522, 5.233, 7.62], [6.511, 1.831, 10.348], [9.821, 2.562, 8.784], [10.381, 8.952, 8.956], [7.81, 1.194, 6.706], [5.103, 0.162, 6.743], [3.623, 8.076, 7.289], [10.024, 5.057, 10.216], [6.113, 8.409, 9.261], [5.194, 0.178, 8.35], [0.514, 9.245, 5.686], [6.644, 5.122, 7.293], [0.252, 3.848, 5.794], [9.777, 5.136, 6.032], [2.817, 3.043, 11.446], [10.299, 1.866, 12.882], [8.309, 4.967, 5.311], [9.065, 10.172, 16.696], [5.477, 8.483, 20.879], [5.478, 5.764, 20.694], [1.98, 7.018, 22.276], [1.979, 5.765, 20.694], [7.296, 4.5, 18.963], [5.407, 5.797, 18.59], [5.475, 1.763, 22.268], [7.307, 9.917, 19.052], [3.725, 0.47, 22.632], [9.042, 2.394, 16.983], [7.226, 9.601, 21.165], [0.227, 4.356, 21.182], [1.974, 3.238, 20.886], [2.036, 5.771, 18.592], [7.223, 2.91, 22.702], [8.974, 1.763, 22.27], [8.976, 3.241, 20.889], [5.492, 4.578, 17.026], [4.095, 1.616, 15.475], [0.995, 9.063, 14.997], [7.226, 8.165, 22.698], [1.97, 0.514, 20.681], [8.98, 5.769, 20.7], [8.973, 0.516, 20.681], [1.978, 8.485, 20.878], [5.63, 6.46, 15.104], [0.224, 2.91, 22.704], [5.475, 0.512, 20.68], [3.814, 3.485, 15.198], [3.726, 4.353, 21.175], [0.258, 3.616, 16.969], [0.362, 4.527, 18.974], [3.797, 5.36, 15.84], [3.728, 8.166, 22.697], [8.741, 6.132, 18.534], [7.026, 5.45, 13.734], [7.309, 3.599, 16.957], [3.672, 4.643, 19.169], [0.956, 2.001, 17.952], [5.477, 7.017, 22.277], [1.935, 9.783, 16.926], [3.741, 9.851, 19.107], [5.695, 9.381, 16.838], [7.223, 0.468, 22.637], [3.73, 5.722, 22.649], [6.745, 1.759, 17.936], [4.803, 10.132, 10.779], [0.229, 9.97, 18.926], [3.727, 9.601, 21.161], [4.704, 8.9, 14.108], [8.77, 7.467, 16.859], [7.228, 5.722, 22.655], [3.886, 1.294, 17.422], [8.978, 8.488, 20.887], [6.969, 7.008, 18.613], [5.475, 0.129, 18.337], [5.477, 3.237, 20.883], [0.235, 5.722, 22.658], [1.973, 1.763, 22.269], [9.016, 4.85, 17.019], [2.096, 0.51, 18.522], [3.379, 7.81, 13.157], [1.894, 4.925, 16.781], [0.228, 9.603, 21.163], [0.222, 0.468, 22.638], [8.98, 7.02, 22.283], [6.169, 8.38, 15.23], [7.226, 4.355, 21.18], [2.638, 0.384, 14.907], [3.724, 2.911, 22.698], [0.231, 8.166, 22.696], [3.765, 6.616, 17.586], [8.808, 0.832, 18.372], [9.623, 9.12, 12.556], [9.058, 1.824, 12.324], [10.438, 8.537, 16.86], [7.271, 9.833, 13.723], [0.505, 4.371, 12.638], [8.925, 1.839, 10.975], [2.321, 2.642, 12.935], [0.383, 7.09, 18.416], [7.25, 4.027, 15.012], [1.895, 9.945, 15.513]]}, "structure_after_r2SCAN": {"cell_angstrom": [10.5, 10.5, 28.0], "elements": "Si O O Si O O O O O O O O O O Si O O O O Si O Si O Si O O O Si O O Si O Si Si O O O O O Si O O Si Si Si Si Si O O O O O O Si Si O O O Si Si Si Si O O O O O O Si Si O O O O O Hf O O Hf Hf O O O Hf Hf O Hf O Hf O O Hf O O O O O O O O O O Hf Hf O Hf O Hf Hf Hf O O Hf O O O O O O O O Hf O O O O O O Hf O O Hf O Hf Hf O Hf O Hf Hf Hf O O O O Pa O B Pa O O O O O O B", "tags": "011000001100101101111111010100100110011011101011111001101100001100000110122221121212221222111222221221211121111121112211121121211222111122212122111111111111", "positions_angstrom": [[5.218, 5.362, 8.062], [0.612, 6.671, 12.016], [7.962, 3.851, 9.5], [4.324, 3.213, 6.173], [1.137, 1.319, 5.988], [6.629, 0.207, 6.191], [0.399, 10.289, 8.143], [4.559, 6.758, 7.502], [1.707, 2.703, 10.42], [6.6, 1.277, 15.121], [2.836, 3.386, 5.531], [2.194, 7.564, 6.718], [0.767, 8.526, 10.174], [7.838, 1.337, 8.308], [0.847, 2.794, 9.122], [8.799, 5.37, 12.292], [4.456, 1.588, 6.301], [8.817, 9.096, 9.467], [5.868, 4.984, 12.255], [7.086, 0.865, 13.641], [5.318, 5.444, 9.66], [4.868, 9.428, 9.33], [2.049, 8.866, 12.312], [5.481, 1.129, 11.138], [0.028, 6.51, 5.57], [5.71, 1.052, 12.785], [10.154, 7.907, 7.724], [0.699, 8.266, 11.768], [5.563, 3.87, 5.296], [4.366, 4.037, 7.595], [1.066, 2.829, 13.355], [4.326, 9.26, 6.35], [7.028, 4.199, 5.998], [8.894, 5.136, 9.129], [3.27, 6.174, 14.265], [3.38, 8.829, 8.714], [7.637, 2.713, 6.207], [8.115, 6.534, 9.476], [4.243, 2.101, 10.829], [1.472, 2.885, 6.267], [4.28, 6.986, 11.603], [7.475, 8.184, 11.472], [8.317, 8.549, 12.785], [0.607, 7.782, 6.4], [10.297, 5.291, 11.758], [0.201, 0.11, 6.521], [7.633, 8.041, 9.845], [3.425, 4.545, 11.222], [8.303, 1.684, 13.066], [1.049, 2.992, 14.938], [8.03, 7.399, 13.904], [1.792, 2.91, 7.859], [9.182, 0.542, 6.21], [4.754, 5.502, 11.193], [8.216, 2.205, 9.639], [9.522, 5.233, 7.62], [6.812, 1.693, 10.492], [9.886, 2.512, 8.745], [10.381, 8.952, 8.956], [7.81, 1.194, 6.706], [5.103, 0.162, 6.743], [3.623, 8.076, 7.289], [10.245, 5.003, 10.122], [6.158, 8.395, 9.239], [5.194, 0.178, 8.35], [0.514, 9.245, 5.686], [6.644, 5.122, 7.293], [0.252, 3.848, 5.794], [9.777, 5.136, 6.032], [3.038, 2.998, 11.346], [10.616, 1.628, 12.823], [8.309, 4.967, 5.311], [9.784, 10.012, 16.523], [6.048, 8.375, 20.669], [6.05, 5.656, 20.484], [2.552, 6.91, 22.066], [2.551, 5.657, 20.484], [7.845, 4.38, 18.752], [5.969, 5.643, 18.362], [6.046, 1.655, 22.058], [7.868, 9.836, 18.832], [4.297, 0.362, 22.422], [9.522, 2.225, 16.746], [7.798, 9.493, 20.955], [0.799, 4.248, 20.972], [2.546, 3.13, 20.676], [2.622, 5.61, 18.403], [7.795, 2.802, 22.492], [9.545, 1.655, 22.06], [9.548, 3.133, 20.679], [5.987, 4.38, 16.842], [4.596, 1.558, 15.252], [2.096, 8.608, 14.888], [7.798, 8.057, 22.488], [2.542, 0.407, 20.471], [9.552, 5.661, 20.491], [9.545, 0.408, 20.472], [2.55, 8.377, 20.668], [5.988, 6.319, 15.011], [0.796, 2.802, 22.494], [6.047, 0.404, 20.47], [4.327, 3.385, 14.892], [4.298, 4.245, 20.965], [0.719, 3.477, 16.83], [0.83, 4.472, 18.789], [4.238, 5.203, 15.632], [4.3, 8.059, 22.487], [9.313, 5.966, 18.322], [7.287, 5.372, 13.567], [7.802, 3.441, 16.721], [4.252, 4.487, 18.968], [1.299, 1.883, 17.936], [6.049, 6.909, 22.067], [2.431, 9.875, 16.721], [4.28, 9.801, 18.902], [6.166, 9.35, 16.683], [7.795, 0.36, 22.427], [4.302, 5.614, 22.439], [7.324, 1.667, 17.828], [4.928, 10.111, 10.795], [0.808, 9.822, 18.725], [4.299, 9.493, 20.951], [4.969, 8.768, 14.046], [9.533, 7.313, 16.731], [7.799, 5.614, 22.445], [4.369, 1.282, 17.235], [9.549, 8.38, 20.677], [7.537, 6.854, 18.304], [6.026, 0.099, 18.178], [6.049, 3.129, 20.673], [0.806, 5.614, 22.448], [2.545, 1.655, 22.059], [9.52, 4.689, 16.795], [2.672, 0.508, 18.346], [3.453, 7.807, 13.216], [2.438, 4.662, 16.651], [0.8, 9.495, 20.953], [0.794, 0.36, 22.428], [9.551, 6.912, 22.073], [6.456, 8.261, 15.1], [7.798, 4.247, 20.97], [3.18, 0.303, 14.662], [4.296, 2.803, 22.488], [0.803, 8.058, 22.487], [4.276, 6.479, 17.408], [9.41, 0.699, 18.169], [9.846, 8.914, 12.461], [9.389, 1.68, 12.226], [11.145, 8.426, 16.762], [7.559, 9.76, 13.671], [0.595, 4.168, 12.568], [9.26, 1.747, 10.889], [2.584, 2.549, 12.824], [1.098, 7.018, 18.247], [7.707, 3.956, 14.794], [2.63, 9.788, 15.331]]}, "run_times": ["melt and quench of 2 cells with the learned potential PET-MAD, 64 runs (156 atoms): 2,902 to 4,770 s each on 4 vCPUs (AMD EPYC).", "r²SCAN relaxation, 127 runs (156 atoms): 248 to 3,036 s each on 16 vCPUs (AMD EPYC, Intel Xeon).", "HSE06 single point, 4 runs (156 atoms): 382 to 562 s each on 16 vCPUs (AMD EPYC)."]}